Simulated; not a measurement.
{"formula": "Zr6Pd7Al16", "space_group": "Fm-3m", "property": "phonon spectrum", "method": {"name": "harmonic phonons by finite displacements in r²SCAN", "program": "The DFT code for the forces and phonopy 4.13 for the interpolation, with our own scripts for the force constants and sums", "known_error": "In our tests on crystals that r²SCAN makes metals without moments, the entropy at 298 K was typically 2% from the measured one and at worst 13% too low (13 crystals), the highest optical frequency at Γ, without any longitudinal shift, typically 4% and at worst 14% (14), and the zone's boundary wasn't tested."}, "notes": ["The force constants are from frozen waves at 3 distinct wavevectors, on a superlattice that is at least 17 Å across.", "The electrons are smeared by 0.15 eV, which weakens any anomaly that comes from the Fermi surface.", "The sums over the modes are given whether or not the crystal survives to each temperature, and leave out anharmonicity, thermal expansion and the electrons' part.", "The k-points can move a metal's low modes far: in our tests a denser mesh raised one by half in one metal, and made a large imaginary one real in another.", "An instability that the Fermi surface causes between the calculated wavevectors could be missed, as could a weak one to a uniform strain.", "The Debye temperature is that of a Debye spectrum with the same mean frequency, and can lie far from the usual one, which rests on the sound waves.", "The dispersion's lines are in the reciprocal axes of the conventional cell, and run from Γ up to the wave that doubles the primitive cell. A point with * is interpolated, which is least sure for the lowest branches, and can make a real mode imaginary."], "structure": {"cell": {"a": 12.369}, "sites": [["Zr", "24e", 0.3126, 0, 0], ["Pd", "4a", 0, 0, 0], ["Pd", "24d", 0, 0.25, 0.25], ["Al", "32f", 0.1203, 0.1203, 0.1203], ["Al", "32f", 0.3334, 0.3334, 0.3334]], "relaxed_in": "r²SCAN", "starting_structure": "a calculated one from the Materials Project"}, "values": {"has_imaginary_modes": false, "highest_frequency_cm-1": 388, "optical_frequencies_at_gamma_cm-1": [78, 78, 84, 84, 84, 94, 94, 94, 129, 129, 129, 132, 132, 132, 137, 137, 137, 143, 143, 143, 146, 146, 155, 162, 162, 162, 170, 170, 170, 176, 176, 176, 180, 180, 180, 188, 203, 203, 203, 203, 203, 228, 228, 228, 240, 242, 242, 242, 243, 243, 243, 247, 247, 268, 268, 268, 269, 269, 269, 272, 272, 272, 275, 286, 286, 286, 321, 342, 342, 342, 350, 350, 350, 365, 365, 369, 379, 379, 379, 380, 380, 381, 381, 381], "frequencies_at_zone_boundary_cm-1": {"X": [44, 81, 83, 83, 90, 90, 100, 102, 102, 110, 114, 120, 120, 121, 125, 125, 134, 135, 135, 137, 137, 142, 143, 143, 150, 152, 153, 153, 153, 153, 164, 168, 178, 178, 178, 180, 180, 180, 184, 199, 209, 214, 214, 216, 221, 221, 221, 231, 236, 236, 241, 250, 251, 252, 258, 259, 259, 264, 269, 269, 272, 272, 275, 275, 276, 276, 281, 281, 299, 332, 337, 340, 343, 343, 343, 343, 345, 370, 371, 375, 377, 380, 380, 384, 384, 384, 386], "L": [67, 67, 74, 74, 75, 75, 89, 107, 107, 109, 116, 127, 127, 128, 129, 129, 129, 135, 135, 135, 141, 141, 145, 145, 146, 148, 152, 152, 159, 162, 162, 167, 175, 178, 178, 180, 182, 183, 183, 205, 208, 208, 213, 213, 217, 217, 232, 232, 233, 240, 244, 252, 252, 257, 257, 258, 259, 265, 267, 267, 267, 271, 271, 272, 275, 275, 282, 282, 297, 333, 341, 342, 342, 342, 342, 346, 348, 372, 372, 374, 374, 378, 381, 381, 384, 384, 388]}, "dispersion_cm-1": {"(ζ, 0, 0)": {"ζ = 0": [0, 0, 0, 78, 78, 84, 84, 84, 94, 94, 94, 129, 129, 129, 132, 132, 132, 137, 137, 137, 143, 143, 143, 146, 146, 155, 162, 162, 162, 170, 170, 170, 176, 176, 176, 180, 180, 180, 188, 203, 203, 203, 203, 203, 228, 228, 228, 240, 242, 242, 242, 243, 243, 243, 247, 247, 268, 268, 268, 269, 269, 269, 272, 272, 272, 275, 286, 286, 286, 321, 342, 342, 342, 350, 350, 350, 365, 365, 369, 379, 379, 379, 380, 380, 381, 381, 381], "ζ = 1/2*": [52, 52, 62, 75, 81, 88, 88, 93, 98, 98, 104, 127, 128, 128, 130, 130, 133, 136, 136, 140, 141, 141, 145, 145, 148, 149, 152, 152, 161, 164, 164, 173, 178, 178, 179, 179, 180, 181, 184, 200, 207, 208, 208, 210, 221, 227, 227, 236, 236, 237, 241, 248, 250, 253, 253, 254, 261, 267, 269, 269, 269, 272, 272, 273, 273, 274, 284, 284, 294, 327, 339, 343, 343, 347, 347, 348, 353, 368, 370, 376, 380, 380, 380, 382, 382, 382, 385], "ζ = 1": [44, 81, 83, 83, 90, 90, 100, 102, 102, 110, 114, 120, 120, 121, 125, 125, 134, 135, 135, 137, 137, 142, 143, 143, 150, 152, 153, 153, 153, 153, 164, 168, 178, 178, 178, 180, 180, 180, 184, 199, 209, 214, 214, 216, 221, 221, 221, 231, 236, 236, 241, 250, 251, 252, 258, 259, 259, 264, 269, 269, 272, 272, 275, 275, 276, 276, 281, 281, 299, 332, 337, 340, 343, 343, 343, 343, 345, 370, 371, 375, 377, 380, 380, 384, 384, 384, 386]}, "(ζ, ζ, 0)": {"ζ = 0": [0, 0, 0, 78, 78, 84, 84, 84, 94, 94, 94, 129, 129, 129, 132, 132, 132, 137, 137, 137, 143, 143, 143, 146, 146, 155, 162, 162, 162, 170, 170, 170, 176, 176, 176, 180, 180, 180, 188, 203, 203, 203, 203, 203, 228, 228, 228, 240, 242, 242, 242, 243, 243, 243, 247, 247, 268, 268, 268, 269, 269, 269, 272, 272, 272, 275, 286, 286, 286, 321, 342, 342, 342, 350, 350, 350, 365, 365, 369, 379, 379, 379, 380, 380, 381, 381, 381], "ζ = 1/2*": [56, 65, 71, 72, 88, 92, 92, 97, 101, 102, 116, 123, 126, 128, 129, 131, 133, 134, 134, 137, 140, 142, 144, 145, 146, 149, 152, 152, 157, 161, 162, 174, 177, 177, 178, 179, 181, 181, 183, 205, 205, 207, 213, 213, 217, 226, 227, 230, 234, 241, 243, 249, 251, 255, 256, 259, 259, 267, 267, 267, 269, 271, 272, 273, 273, 276, 281, 283, 296, 331, 340, 343, 343, 344, 344, 345, 347, 369, 373, 375, 377, 378, 381, 381, 383, 384, 387], "ζ = 1": [44, 81, 83, 83, 90, 90, 100, 102, 102, 110, 114, 120, 120, 121, 125, 125, 134, 135, 135, 137, 137, 142, 143, 143, 150, 152, 153, 153, 153, 153, 164, 168, 178, 178, 178, 180, 180, 180, 184, 199, 209, 214, 214, 216, 221, 221, 221, 231, 236, 236, 241, 250, 251, 252, 258, 259, 259, 264, 269, 269, 272, 272, 275, 275, 276, 276, 281, 281, 299, 332, 337, 340, 343, 343, 343, 343, 345, 370, 371, 375, 377, 380, 380, 384, 384, 384, 386]}, "(ζ, ζ, ζ)": {"ζ = 0": [0, 0, 0, 78, 78, 84, 84, 84, 94, 94, 94, 129, 129, 129, 132, 132, 132, 137, 137, 137, 143, 143, 143, 146, 146, 155, 162, 162, 162, 170, 170, 170, 176, 176, 176, 180, 180, 180, 188, 203, 203, 203, 203, 203, 228, 228, 228, 240, 242, 242, 242, 243, 243, 243, 247, 247, 268, 268, 268, 269, 269, 269, 272, 272, 272, 275, 286, 286, 286, 321, 342, 342, 342, 350, 350, 350, 365, 365, 369, 379, 379, 379, 380, 380, 381, 381, 381], "ζ = 1/4*": [42, 42, 73, 73, 74, 86, 87, 87, 99, 99, 102, 129, 129, 130, 130, 131, 131, 135, 135, 139, 142, 142, 145, 145, 147, 151, 156, 156, 158, 166, 166, 173, 176, 178, 178, 180, 180, 181, 184, 204, 204, 204, 209, 209, 222, 222, 231, 236, 236, 241, 241, 249, 249, 251, 253, 253, 264, 267, 268, 269, 269, 270, 270, 272, 272, 273, 285, 285, 293, 326, 341, 341, 344, 347, 347, 349, 355, 368, 368, 378, 378, 379, 380, 380, 382, 382, 385], "ζ = 1/2": [67, 67, 74, 74, 75, 75, 89, 107, 107, 109, 116, 127, 127, 128, 129, 129, 129, 135, 135, 135, 141, 141, 145, 145, 146, 148, 152, 152, 159, 162, 162, 167, 175, 178, 178, 180, 182, 183, 183, 205, 208, 208, 213, 213, 217, 217, 232, 232, 233, 240, 244, 252, 252, 257, 257, 258, 259, 265, 267, 267, 267, 271, 271, 272, 275, 275, 282, 282, 297, 333, 341, 342, 342, 342, 342, 346, 348, 372, 372, 374, 374, 378, 381, 381, 384, 384, 388]}}, "density_of_states": {"bin_width_cm-1": 20, "percent_of_modes": [0, 0, 1, 3, 5, 4, 10, 10, 8, 3, 7, 5, 8, 11, 3, 0, 2, 7, 6, 6]}, "mean_frequency_cm-1": 221, "mean_frequency_by_element_cm-1": {"Zr": 155, "Pd": 141, "Al": 281}, "debye_temperature_of_the_mean_frequency_K": 424, "widest_gap_cm-1": 22, "branch_groups": [{"branches": 39, "range_cm-1": [0, 188], "kinetic_energy_percent": {"Pd": 50, "Zr": 41}}, {"branches": 30, "range_cm-1": [199, 299], "kinetic_energy_percent": {"Al": 91}}, {"branches": 18, "range_cm-1": [321, 388], "kinetic_energy_percent": {"Al": 95}}], "zero_point_energy_meV_per_atom": 41.1, "vibrational_free_energy_meV_per_atom": {"50 K": 41, "100 K": 39, "200 K": 25, "298 K": 1, "600 K": -113, "1000 K": -322}, "vibrational_entropy_J_per_K_mol_atoms": {"50 K": 1.8, "100 K": 7.4, "200 K": 18.7, "298 K": 27.3, "600 K": 43.7, "1000 K": 56.2}, "isochoric_heat_capacity_J_per_K_mol_atoms": {"50 K": 4.4, "100 K": 12.3, "200 K": 19.9, "298 K": 22.4, "600 K": 24.3, "1000 K": 24.7}, "isochoric_specific_heat_at_298_K_J_per_g_K": 0.377, "mean_on_site_force_constant_N_per_m": {"Zr": 147, "Pd": 144, "Al": 133}, "rms_displacement_along_one_axis_at_298_K_Å": {"Zr": 0.075, "Pd": 0.072, "Al": 0.074}, "rms_displacement_along_one_axis_at_0_K_Å": {"Zr": 0.037, "Pd": 0.036, "Al": 0.05}}, "ground_state": {"method": "r²SCAN", "program": "dft", "energy_above_hull_meV_per_atom": 0, "magnetic_order": "none"}, "notes_on_the_results": {"notes": ["The zone's boundary is listed only where a wave doubles the cell. The softest mode there has 80% of its kinetic energy on Zr and 13% on Pd, and moves the atoms mostly across the wavevector. Zr moves furthest."]}, "run_times": {"this_property": ["r²SCAN single point, 28 runs: from 21 s (29 atoms, 6×6×6 k-mesh) to 3.6 min (58 atoms, 108 k-points) on 16 vCPUs, summing to 70 min.", "phonopy, phonon spectrum and thermal properties from given force constants (29 atoms): 3 s on 4 vCPUs (AMD EPYC).", "phonopy, phonon density of states from given force constants (29 atoms): 2 s on 4 vCPUs (AMD EPYC).", "phonopy, phonon dispersion from given force constants (29 atoms): 2 s on 4 vCPUs (AMD EPYC).", "Together these used 19 vCPU-hours."]}}